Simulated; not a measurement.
{"formula": "RbSrRhF6", "space_group": "Imma", "property": "effective masses", "method": {"name": "r²SCAN without spin–orbit coupling or phonons, as the bare bands' conductivity masses, averaged over each edge's carriers at 300 K", "program": "The DFT code and BoltzTraP2 26.3.1"}, "notes": ["A carrier's mass is the harmonic mean over directions.", "The distance to the next band is the least at one k-point, among the states within 0.1 eV of the edge.", "A density-of-states mass gives the effective density of states at 300 K, and can lie under the conductivity mass where a band isn't parabolic.", "Values are capped at 50 mₑ. A heavier mass is only rough, and the interpolation's noise can make it far too light.", "Coordinates of k are in the reciprocal axes of the conventional cell.", "The remaining notes are on the crystal's structure and ground state.", "In our tests on compounds of Rh, Ir, Pd, Pt or Au with oxygen or a halogen, the gap in r²SCAN was typically 30 to 50% narrower than HSE06's, which may itself be too wide."], "caution": "Some of these results are doubtful; see the notes after them.", "structure": {"cell": {"a": 7.366, "b": 8.04, "c": 10.269}, "sites": [["Rb", "4e", 0, 0.25, 0.5958], ["Sr", "4a", 0, 0, 0], ["Rh", "4c", 0.25, 0.25, 0.25], ["F", "4e", 0, 0.25, 0.1757], ["F", "4e", 0, 0.25, 0.8785], ["F", "16j", 0.2111, 0.0763, 0.3827]], "relaxed_in": "r²SCAN", "starting_structure": "a calculated one from the Alexandria database"}, "values": {"electron_mass_mₑ": 2.2, "electron_masses_by_direction_mₑ": {"along a": 0.93, "along c": 5.8, "along b": 8.7}, "electron_density_of_states_mass_mₑ": 3.0, "effective_density_of_conduction_states_at_300_K_per_cm3": 1.3e+20, "conduction_bottom_at": "Γ", "distance_to_the_next_conduction_band_eV": 1.21, "hole_mass_mₑ": "over 50", "hole_masses_by_direction_mₑ": {"along b": "over 50", "along c": "over 50", "along a": "over 50"}, "hole_density_of_states_mass_mₑ": 38, "effective_density_of_valence_states_at_300_K_per_cm3": 5.9e+21, "valence_top_at": "zone-boundary point k = (0, 0, 1)", "distance_to_the_next_valence_band_eV": 0.0}, "ground_state": {"method": "r²SCAN", "program": "dft", "energy_above_hull_meV_per_atom": 34, "magnetic_order": "none"}, "notes_on_the_results": {"notes": ["Holes, whose edge lies at the zone-boundary point k = (0, 0, 1): 110 mₑ along b, 220 along c and 380 along a, with a harmonic mean of 180. Their density-of-states mass, with all bands and valleys, is 37.9 mₑ. At the edge's own wavevector, the next band lies 0.07 eV lower. Among the states within 0.1 eV of the edge, that vertical distance falls to zero.", "The gap of these bands, 1.50 eV, is well under HSE06's with spin–orbit coupling, 3.32, but HSE06 can overstate the gaps of such compounds, so either may be the nearer."], "on_the_method": {"known_error": "We have no test on bands as narrow as its holes', whose masses depend strongly on the functional, and whose real carriers often hop as small polarons."}}, "run_times": {"this_property": ["r²SCAN single point with band energies, 5 runs (18 atoms, 3×3×3 k-mesh): from 7 s (bands at 38 k-points) to 24 s (bands at 320 k-points) on 16 vCPUs (Intel Xeon), summing to 78 s.", "BoltzTraP2, band interpolation and Boltzmann transport (18 atoms, 7 bands, 473 irreducible k-points): 6 s on 4 vCPUs (Intel Xeon).", "Together these used 21 vCPU-minutes."]}}